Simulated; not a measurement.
{"formula": "Ca2NiRuSi2", "space_group": "P-4m2", "property": "relaxed structure and formation energy", "method": {"name": "r²SCAN", "program": "dft", "known_error": "On alloys and other crystals with few anions or none in our tests, it missed measured formation enthalpies by 0.05 eV per atom and volumes by 1.5% on average. Its competing phases and elements may have used one too. Put on one zero, their energies agreed within 0.13 meV per atom in nine of ten, but about one magnetic run in fifty ended in another state."}, "notes": ["A learned potential took the relaxation's first steps, and DFT finished it. No distortion of lower symmetry was looked for, except any that an order of spins or orbitals brings, so the crystal may be unstable against one.", "The hull is built from a list of measured and predicted phases of these elements, in the same method. Most of those were relaxed by a learned potential and then loosely by DFT, which in a few left the potential's cell as it was.", "In our tests the cohesive energies of 22 transition metals missed by 0.4 eV per atom on average, and a compound carries its elements' errors in proportion.", "The states at the Fermi level are averaged over about 0.1 eV.", "The formation energy is relative to fcc Ca, ferromagnetic fcc Ni, hcp Ru and diamond Si.", "Our list of phases has no other structure of this formula, so none was compared."], "structure": {"cell": {"a": 4.032, "c": 6.996}, "sites": [["Ca", "2g", 0, 0.5, 0.328], ["Ni", "1a", 0, 0, 0], ["Ru", "1b", 0.5, 0.5, 0], ["Si", "2g", 0, 0.5, 0.8208]], "relaxed_in": "r²SCAN", "before_relaxation": {"source": "a calculated one from the Open Quantum Materials Database", "space_group": "P-4m2", "cell": {"a": 4.051, "c": 6.967}, "sites": [["Ca", "2g", 0, 0.5, 0.3319], ["Ni", "1a", 0, 0, 0], ["Ru", "1b", 0.5, 0.5, 0], ["Si", "2g", 0, 0.5, 0.8158]]}}, "values": {"formation_energy_eV_per_atom": -0.636, "energy_above_hull_meV_per_atom": 23, "cohesive_energy_eV_per_atom": 4.71, "band_gap_eV": 0.0, "states_at_fermi_level_per_eV_per_atom": 0.55, "unenhanced_sommerfeld_coefficient_mJ_per_K2_per_mol_of_atoms": 1.29, "density_g_per_cm3": 4.32, "volume_Å3_per_atom": 18.96, "magnetic_order": "none", "dimensions_of_bonding": 3, "is_polar": false, "nearest_neighbours_Å": {"Ni–Si": 2.37, "Ru–Si": 2.37, "Ca–Si": 3.04}, "neighbours": {"Ca": "6 Si (4 at 3.04, 1 at 3.45 and 1 at 3.55 Å), 2 Ni at 3.05 Å, 2 Ru at 3.05 Å and 4 Ca at 3.73 Å", "Ni": "4 Si at 2.37 Å, 4 Ru at 2.85 Å and 4 Ca at 3.05 Å", "Ru": "4 Si at 2.37 Å, 4 Ni at 2.85 Å and 4 Ca at 3.05 Å", "Si": "2 Ni at 2.37 Å, 2 Ru at 2.37 Å and 6 Ca (4 at 3.04, 1 at 3.45 and 1 at 3.55 Å)"}, "shortest_distances_of_other_pairs_Å": {"Si–Si": 3.8}, "lowest_mixture_of_other_formulas": [{"formula": "CaNiSi", "space_group": "P2_1/c", "share_of_atoms": 0.5, "formation_energy_eV_per_atom": -0.596, "structure_is_by_analogy": true}, {"formula": "CaRuSi", "space_group": "P4/nmm", "share_of_atoms": 0.5, "formation_energy_eV_per_atom": -0.721, "structure_is_from": "OQMD"}], "energy_above_that_mixture_meV_per_atom": 23}, "notes_on_the_results": {"notes": ["No lower state came from starting with parallel or opposed spins."]}, "run_times": {"relaxation_and_ground_state": ["The learned potential PET-OMat, first guess at the structure, which DFT may not use (6 atoms): 8 s on 4 vCPUs (Intel Xeon).", "r²SCAN single point, 11 runs: from 7 s (6 atoms, 288 k-points, light settings) to 34 s (12 atoms, 144 k-points, spin-polarised, light settings) on 4 vCPUs (AMD EPYC), summing to 3.3 min.", "r²SCAN relaxation (6 atoms, 384 k-points, 6 steps): 18 s on 4 vCPUs (AMD EPYC).", "r²SCAN single point with band energies (6 atoms, 384 k-points, bands at 175 k-points): 20 s on 4 vCPUs (AMD EPYC).", "Together these used 16 vCPU-minutes."]}}